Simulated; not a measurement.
{"material": "R-3m YOF(01-12) on I4₁/amd Mo₂N(101), which rearranged", "what": "A dielectric film's permittivity, and the inverse capacitance of its ideal interface, calculated in r²SCAN+rVV10", "check_against_measurements": "The interface capacitance from this method failed its check against measurements, so it is only an ideal, abrupt interface's and shouldn't be taken for a real device's. On six measured capacitors it did worse than guessing, being about 60 m²/F too low for two of amorphous Al₂O₃, for which sapphire stood in, and from 7 too low to 9 too high for the others. The permittivities were far better than guessing, but also missed the bars that were set beforehand: the static one through a few crystals with soft modes, and the electronic one narrowly.", "cell": {"method": "Both lattices are from r²SCAN+rVV10 in VASP, and the electrode is strained to fit the film. This is the pair's smallest fit, whose faces needn't be those that would grow. The learned potential PET-MAD, with D3's dispersion, relaxed 48 placings and chose the endings and how the two lie. r²SCAN+rVV10 in our DFT code then relaxed the stack to 0.01 eV/Å, within any symmetry that it nearly had, and with the electrode's last 3 Å held where that potential left it. The DFT runs have no spin. It wasn't searched for unstable modes, and nothing tests whether the two would react.", "film": {"bulk_lattice_lengths_A": [3.786, 3.786, 18.832], "atoms": 126, "thickness_between_outer_atoms_A": 20.3, "plane_at_the_interface_before_relaxing": "3 F and 3 O"}, "electrode": {"bulk_lattice_lengths_A": [4.255, 4.255, 7.913], "atoms": 72, "thickness_between_outer_atoms_A": 10.3, "plane_at_the_interface_before_relaxing": "4 Mo", "strain_in_the_plane": "+1.7% and −2.9%"}, "shortest_distance_across": "2.00 Å, from the electrode's Mo to the film's O"}, "warnings": ["Some of these results are doubtful; see the notes after them."], "definitions": "The permittivity is along the film's normal. For a film of thickness t, 1/C per area is t/(ε ε₀) plus this one interface's inverse capacitance, and a capacitor's other interface adds its own. t counts from where the film would begin if all its atoms had the density of its middle, and each Å by which that plane is moved into the film adds 11.29/ε m²/F. A negative value only means that the film acts thinner than t. The added oxide thickness is the same quantity in Å of SiO₂. The electrode's imperfect screening is included. A small part of that, the Fermi level's rise within its bands, was worked out from its levels outside the program. Here t counts from 1.15 Å above the electrode's highest atom. Our DFT code's own output counts t from the input's dielectric_boundary, midway between the two sides, and lacks that small part, so it prints another value.", "with_relaxed_ions": {"method": "r²SCAN+rVV10, on 4×3 k-points with 0.15 eV of Gaussian smearing. A charged sheet over the film draws in 3×10¹² electrons per cm², and the values come from a straight line through the potential's change in the film. The ions relax in its field, at 0 K, with the film free along its normal and in shear but clamped in its plane. Constant forces cancel those that the first relaxation left.", "program": "Our DFT code (PAW, 500 eV)", "known_error": "The permittivity was a median of 4% from measurements at room temperature, on 39 crystals, but four of the five measured above 30 came out 18 to 110% too high. The inverse capacitance failed its check, and in trials on about 40 stacks a thicker film, a tighter relaxation or an electrode's finer k-mesh moved it by up to 0.8 m²/F, but for one that then fell into another structure.", "errors_from_the_lines_bend_and_any_leak_alone": {"permittivity": 0.07, "inverse_capacitance_m2_per_F": 0.06}, "static_permittivity": 12.1, "inverse_interface_capacitance_m2_per_F": -0.7, "added_oxide_thickness_A": -0.2}, "with_frozen_ions": {"method": "r²SCAN+rVV10, on 4×3 k-points with 0.15 eV of Gaussian smearing. A charged sheet over the film draws in 3×10¹² electrons per cm², and the values come from a straight line through the potential's change in the film. The ions are frozen.", "program": "Our DFT code (PAW, 500 eV)", "known_error": "The permittivity was 5% too high on average, against 36 measured crystals. This inverse capacitance wasn't compared with measurements. A k-mesh twice as fine moved it by up to 0.3 m²/F on ten electrodes. VASP repeated it within 0.5 on five of the six stacks that had a value in both codes.", "errors_from_the_lines_bend_and_any_leak_alone": {"permittivity": 0.002, "inverse_capacitance_m2_per_F": 0.03}, "electronic_permittivity": 3.31, "inverse_interface_capacitance_m2_per_F": 0.0, "added_oxide_thickness_A": 0.0}, "bulk_crystal": {"method": "The dielectric response of the film's bulk crystal in r²SCAN+rVV10, along the film's normal, at 0 K and in a fixed cell", "program": "our DFT code", "known_error": "Against measurements, the electronic value was 5% too high on average (41 crystals). The static one was a median of 5% off (43), but up to 60% too high where a mode is soft, and over three times too high in rutile.", "pressure_at_this_lattice_GPa": 0.0, "static_permittivity": 12.1, "electronic_permittivity": 3.31}, "structure": {"about": "As relaxed above. The first 126 atoms are the film's.", "cell_in_the_plane_A": [[3.786, 6.647], [-7.572, 6.647]], "symbols": "O F Y Y F O O F Y Y F O O F Y Y F O O F Y Y F O O F Y Y F O O F Y Y F O O F Y Y F O O F Y Y F O O F Y Y F O O F Y Y F O O F Y Y F O O F Y Y F O O F Y Y F O O F Y Y F O O F Y Y F O O F Y Y F O O F Y Y F O O F Y Y F O O F Y Y F O O F Y Y F O O F Y Y F O Mo N N Mo Mo Mo Mo N N Mo Mo Mo Mo N N Mo Mo Mo Mo N N Mo Mo Mo Mo N N Mo Mo Mo Mo N N Mo Mo Mo Mo N N Mo Mo Mo Mo N N Mo Mo Mo Mo N N Mo Mo Mo Mo N N Mo Mo Mo Mo N N Mo Mo Mo Mo N N Mo Mo Mo", "positions_A": "-1.74 10.07 38.25; -3.64 6.71 38.40; -1.74 8.00 37.52; -3.64 10.98 37.50; -5.53 5.74 36.81; 0.15 8.83 36.68; -3.64 11.20 35.26; -1.74 7.73 35.17; -3.64 9.07 34.47; -5.53 5.44 34.40; 0.15 6.79 33.70; -1.74 9.96 33.63; -5.53 5.65 32.15; -3.64 8.80 32.07; -1.74 10.15 31.39; -3.64 6.53 31.29; -1.74 7.88 30.60; -3.64 4.39 30.54; -3.64 6.73 29.04; -1.74 9.88 28.98; -3.63 11.23 28.29; -1.74 7.61 28.20; 0.15 8.96 27.51; -5.53 5.47 27.44; -1.75 7.81 25.95; -3.63 10.97 25.89; -5.53 5.66 25.19; -3.65 8.70 25.10; -1.76 10.03 24.40; -3.63 6.55 24.35; -3.70 8.89 22.85; -5.52 5.40 22.78; -3.64 6.77 22.11; -1.76 9.74 22.02; -3.60 4.52 21.32; -1.77 7.64 21.32; -1.67 9.93 19.77; 3.53 6.22 19.67; -1.62 7.85 18.93; -3.53 10.85 18.85; -5.51 5.55 18.58; 0.25 8.98 18.08; 2.04 3.42 38.25; 0.15 0.06 38.40; -5.53 8.00 37.52; 0.15 4.33 37.50; 2.04 5.74 36.81; -3.64 8.83 36.68; 0.15 4.56 35.26; -5.53 7.73 35.17; 0.15 2.42 34.47; 2.04 5.44 34.40; -3.64 6.79 33.71; 2.04 3.31 33.63; 2.04 5.65 32.14; 0.15 2.15 32.07; 2.04 3.51 31.39; -3.64 13.18 31.29; -5.53 7.88 30.60; -3.63 11.04 30.54; 0.15 0.08 29.04; 2.05 3.24 28.99; 0.15 4.58 28.29; -5.53 7.61 28.20; -3.64 8.96 27.50; 2.05 5.46 27.44; -5.53 7.80 25.95; 0.15 4.32 25.89; 2.05 5.66 25.20; 0.16 2.04 25.09; 2.04 3.40 24.42; -3.64 13.19 24.33; 0.20 2.25 22.84; 2.03 5.35 22.77; 0.14 0.07 22.08; -5.54 9.77 21.92; -3.60 11.05 21.29; -5.57 7.60 21.15; 2.08 3.31 19.61; 0.13 6.80 19.85; -5.36 7.79 18.90; 0.07 3.90 18.80; 1.19 5.69 18.05; -3.49 8.74 18.12; -1.74 3.42 38.25; 0.15 6.71 38.40; 2.04 8.00 37.52; -3.64 4.33 37.50; -1.74 5.74 36.80; 0.15 2.18 36.68; -3.64 4.56 35.26; 2.04 7.73 35.17; 0.15 9.07 34.47; -1.74 5.44 34.40; 0.15 0.14 33.70; -1.74 3.31 33.63; -1.74 5.65 32.14; 0.15 8.80 32.07; -1.74 3.51 31.39; 0.15 6.53 31.29; 2.04 7.88 30.60; 0.15 4.39 30.54; 0.15 6.73 29.04; -1.74 3.24 28.98; -3.64 4.58 28.29; 2.05 7.61 28.19; 0.16 2.31 27.51; -1.75 5.47 27.45; 2.06 7.81 25.95; -3.64 4.31 25.88; -1.74 5.67 25.20; 0.16 8.69 25.11; -1.72 3.38 24.42; 0.16 6.55 24.37; 0.16 8.91 22.87; -1.71 5.38 22.80; 0.14 6.76 22.13; -1.71 3.10 22.04; 0.16 4.49 21.18; 2.07 7.63 21.33; -1.74 3.20 19.80; -3.53 6.60 19.70; 1.97 7.75 19.03; -3.57 4.36 19.08; -1.62 5.52 18.51; 0.18 1.65 18.11; -1.14 8.58 6.25; -3.03 7.74 6.00; -1.91 10.30 6.87; -3.76 9.37 7.04; -2.64 11.90 7.88; -1.45 9.29 8.78; -4.02 9.94 9.72; -2.22 10.98 9.77; -1.01 8.33 10.71; -3.01 7.70 10.69; -1.83 10.08 11.65; -4.34 10.74 12.57; -3.20 8.04 13.35; -1.39 9.07 13.44; -3.82 9.77 14.46; -1.91 10.77 14.52; -1.07 8.07 15.15; -3.46 8.69 16.12; 2.65 5.26 6.25; 0.75 4.42 6.00; 1.88 6.97 6.87; 0.02 6.05 7.04; 1.14 8.58 7.88; 2.34 5.96 8.78; -0.24 6.63 9.71; 1.57 7.66 9.77; 2.77 5.00 10.69; 0.78 4.39 10.67; 2.00 6.74 11.64; -0.56 7.35 12.53; 0.61 4.79 13.32; 2.44 5.82 13.50; -0.24 6.27 14.50; 1.57 7.51 14.43; -4.70 11.57 15.25; 0.55 5.29 16.05; -4.93 6.92 6.25; -6.82 6.08 6.00; -5.70 8.63 6.87; 0.02 1.07 7.04; 1.14 3.59 7.88; -5.24 7.63 8.78; -0.23 1.64 9.73; -6.00 9.31 9.78; -4.83 6.71 10.70; -6.78 6.04 10.70; -5.63 8.45 11.68; -0.60 2.38 12.52; -6.95 6.45 13.37; -5.17 7.46 13.54; -0.20 1.48 14.38; -5.89 9.22 14.51; -4.91 6.67 15.41; 0.30 0.84 16.19; -1.14 3.60 6.25; -3.03 2.76 6.00; -1.91 5.31 6.87; -3.76 4.39 7.04; -2.64 6.91 7.88; -1.45 4.30 8.78; -4.03 4.98 9.75; -2.21 5.98 9.79; -1.04 3.37 10.68; -3.01 2.72 10.71; -1.83 5.10 11.69; -4.39 5.72 12.57; -3.28 3.28 13.37; -1.35 4.08 13.52; -4.07 4.91 15.94; -2.34 5.60 14.58; -0.93 3.23 15.34; -3.41 3.14 16.26"}, "notes_on_the_results": {"warnings": ["The electrode's bonds have changed by 0.16 Å rms since it was joined, so it may no longer have the named structure."]}, "run_times": ["structure search with the learned potential PET-MAD and D3 (198 atoms): 656 s on 16 vCPUs (AMD EPYC).", "r²SCAN+rVV10 relaxation of the stack in our DFT code (198 atoms): 1,044 s on 32 vCPUs (AMD EPYC).", "r²SCAN+rVV10 gating of the stack with frozen ions in our DFT code (198 atoms): 942 s on 32 vCPUs (AMD EPYC).", "r²SCAN+rVV10 gating of the stack with relaxed ions in our DFT code (198 atoms): 2,888 s on 60 vCPUs (Intel Xeon).", "r²SCAN+rVV10 dielectric response of the bulk crystal in our DFT code (6 atoms): 47 s on 16 vCPUs (AMD EPYC)."]}